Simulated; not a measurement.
{"formula": "Sr3Rh7Sn2", "space_group": "R-3m", "property": "electric field gradients and quadrupole couplings", "method": {"name": "r²SCAN", "program": "dft", "known_error": "In our tests on 74 crystals, 83 quadrupole couplings of various elements lay typically 10% from the measured ones, and within 25% four times in five, though small ones can be far off."}, "notes": ["The gradients are for atoms at rest. Vzz is the tensor's principal value of largest size. A coupling is the size of eQVzz/h, for the isotope's tabulated quadrupole moment Q (Stone, IAEA, INDC(NDS)-0833, 2021). A site's number counts its element's sites in the structure's order.", "Spin–orbit coupling is left out, which can move the gradients at and beside Sn. In our tests it moved some heavy elements' by next to nothing, and Bi's in Bi₂Se₃ by over half."], "caution": "Some of these results are doubtful; see the notes after them.", "structure": {"cell": {"a": 5.703, "c": 25.022}, "sites": [["Sr", "3a", 0, 0, 0], ["Sr", "6c", 0, 0, 0.1394], ["Rh", "3b", 0, 0, 0.5], ["Rh", "18h", 0.1653, 0.8347, 0.4159], ["Sn", "6c", 0, 0, 0.3332]], "relaxed_in": "r²SCAN", "starting_structure": "a calculated one from the Alexandria database"}, "values": {"sites": {"Sr1": {"Vzz_1e21_V_per_m2": 3.54, "asymmetry": 0.0, "Vzz_axis": "along c (towards a neighbouring Sr)", "isotope": "87Sr", "quadrupole_coupling_size_MHz": 26.1, "highest_NQR_line_MHz": 4.35}, "Sr2": {"Vzz_1e21_V_per_m2": 1.15, "asymmetry": 0.0, "Vzz_axis": "along c (towards a neighbouring Sr)", "isotope": "87Sr", "quadrupole_coupling_size_MHz": 8.47, "highest_NQR_line_MHz": 1.41}, "Rh1": {"Vzz_1e21_V_per_m2": -2.45, "asymmetry": 0.0}, "Rh2": {"Vzz_1e21_V_per_m2": -6.09, "asymmetry": 0.75}, "Sn": {"Vzz_1e21_V_per_m2": -21.1, "asymmetry": 0.0}}}, "ground_state": {"method": "r²SCAN", "program": "dft", "energy_above_hull_meV_per_atom": 28, "magnetic_order": "none"}, "notes_on_the_results": {"notes": ["At Rh1, Rh2 and Sn, a coarser mesh of k-points may change the gradient by up to a quarter, or by 0.04 × 10²¹ V/m² where it is small."]}, "run_times": {"this_property": ["r²SCAN single point with electric field gradients (12 atoms, 864 k-points): 14 s on 16 vCPUs (AMD EPYC).", "r²SCAN single point with electric field gradients (12 atoms, 392 k-points): 21 s on 4 vCPUs (AMD EPYC).", "Together these used 5.1 vCPU-minutes."]}}